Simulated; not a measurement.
{"formula": "PdGaO2", "space_group": "R-3m", "property": "relaxed structure and formation energy", "method": {"name": "r²SCAN", "program": "dft", "known_error": "On oxides and halides in our tests, it missed measured formation enthalpies by 0.07 eV per atom and volumes by 1% on average. Its competing phases and elements may have used any of our builds. Put on one zero, their energies agreed within 0.13 meV per atom in nine of ten, but about one magnetic run in fifty ended in another state."}, "notes": ["A learned potential took the relaxation's first steps, and DFT finished it. No distortion of lower symmetry was looked for, except any that an order of spins or orbitals brings, so the crystal may be unstable against one.", "The hull is built from a list of measured and predicted phases of these elements, in the same method. Most of those were relaxed by a learned potential and then loosely by DFT, which in a few left the potential's cell as it was.", "In our tests the cohesive energies of 22 transition metals missed by 0.4 eV per atom on average, and a compound carries its elements' errors in proportion.", "The states at the Fermi level are averaged over about 0.1 eV.", "The formation energy is relative to fcc Pd (ferromagnetic in r²SCAN, unlike the real metal; the moments lower that metal by about 10 meV per Pd atom), α-Ga and O₂ molecules.", "Our list of phases has no other structure of this formula, so none was compared."], "structure": {"cell": {"a": 2.928, "c": 18.221}, "sites": [["Pd", "3a", 0, 0, 0], ["Ga", "3b", 0, 0, 0.5], ["O", "6c", 0, 0, 0.111]], "relaxed_in": "r²SCAN", "before_relaxation": {"source": "a calculated one from the Alexandria database", "space_group": "R-3m", "cell": {"a": 2.976, "c": 18.426}, "sites": [["Pd", "3a", 0, 0, 0], ["Ga", "3b", 0, 0, 0.5], ["O", "6c", 0, 0, 0.1111]]}}, "values": {"formation_energy_eV_per_atom": -1.43, "energy_above_hull_meV_per_atom": 21, "cohesive_energy_eV_per_atom": 4.58, "band_gap_eV": 0.0, "states_at_fermi_level_per_eV_per_atom": 0.11, "unenhanced_sommerfeld_coefficient_mJ_per_K2_per_mol_of_atoms": 0.27, "density_g_per_cm3": 7.66, "volume_Å3_per_atom": 11.28, "magnetic_order": "none", "dimensions_of_bonding": 3, "is_polar": false, "nearest_neighbours_Å": {"Ga–O": 1.97, "Pd–O": 2.02}, "neighbours": {"Pd": "2 O at 2.02 Å (180° apart) and 6 Pd at 2.93 Å", "Ga": "6 O at 1.97 Å [GaO₆ octahedron, angles 84 to 96°]", "O": "3 Ga at 1.97 Å and 1 Pd at 2.02 Å"}, "shortest_distances_of_other_pairs_Å": {"Ga–Ga": 2.93, "Pd–Ga": 3.48}, "lowest_mixture_of_other_formulas": [{"formula": "Ga2O3", "space_group": "C2/m", "share_of_atoms": 0.625, "formation_energy_eV_per_atom": -2.087, "structure_is_from": "the Materials Project"}, {"formula": "PdO", "space_group": "P4_2/mmc", "share_of_atoms": 0.25, "formation_energy_eV_per_atom": -0.586, "structure_is_from": "the Materials Project"}, {"formula": "Pd", "share_of_atoms": 0.125}], "energy_above_that_mixture_meV_per_atom": 21}, "notes_on_the_results": {"notes": ["Through its 6 O, Ga shares edges with 6 Ga. That count leaves out Pd.", "The relaxed crystal is itself among the listed phases, one from Alexandria.", "No lower state came from starting with parallel or opposed spins. The first, coarse run had moments, which died in the relaxation."]}, "run_times": {"relaxation_and_ground_state": ["The learned potential PET-MAD, first guess at the structure, which DFT may not use (4 atoms): 11 s on 4 vCPUs (AMD EPYC).", "r²SCAN single point, 7 runs: from 5 s (4 atoms, 400 k-points, light settings) to 12 s (8 atoms, 200 k-points, spin-polarised, light settings) on 4 vCPUs (AMD EPYC), summing to 54 s.", "r²SCAN relaxation, 2 runs (4 atoms, 1,024 k-points, spin-polarised, 6 steps): 14 to 17 s each on 4 vCPUs (AMD EPYC).", "r²SCAN relaxation (4 atoms, 6,125 k-points, 5 steps): 11 s on 16 vCPUs (AMD EPYC).", "r²SCAN single point with band energies (4 atoms, 1,323 k-points, bands at 522 k-points): 13 s on 4 vCPUs (AMD EPYC).", "Together these used 10 vCPU-minutes."]}}